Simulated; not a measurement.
{"formula": "CuZn2MnSe4", "space_group": "I-42m", "property": "plasma frequency and Fermi velocity", "method": {"name": "r²SCAN", "program": "The DFT code and BoltzTraP2 26.3.1", "known_error": "In our tests on 28 metals, its plasma frequencies missed the measured ones by 13% in the median and were mostly too high, most of all in the magnets Fe and FeSn, at 1.7 and 2.6 times the measured."}, "notes": ["BoltzTraP2 interpolated the bands from 278 irreducible k-points. The sums over the Fermi surface are at 300 K, without spin–orbit coupling. The plasma frequency is Drude's, unscreened. All electrons are taken to have one mean free path λ, which isn't calculated. Correlations that make electrons heavier are left out.", "These are the figures of the magnetic order that is given, and can change much with that order.", "The remaining notes are on the crystal's structure and ground state.", "Without a U, r²SCAN can turn an insulating sulfide or selenide with moments into a metal, as r²SCAN did GaV₄S₈ in our tests, though most such metals had no gap in HSE06 either.", "r²SCAN can give a metal moments that are too large, or that the real one lacks, and can choose the wrong order."], "caution": "The crystal's structure or ground state is in some doubt; see the notes after the results.", "values": {"plasma_frequency_eV": 2.37, "rms_fermi_velocity_1e5_m_per_s": 3.7, "resistivity_times_mean_free_path_1e-16_ohm_m2": 35.8, "lowest_plasma_frequency_eV": 1.9, "highest_plasma_frequency_eV": 2.58, "resistivity_times_mean_free_path_along_best_axis_1e-16_ohm_m2": 30.8, "resistivity_times_mean_free_path_along_worst_axis_1e-16_ohm_m2": 53.3, "spin_polarisation_of_current_percent": 100}, "structure": {"cell": {"a": 5.593, "c": 11.507}, "sites": [["Cu", "2a", 0, 0, 0], ["Zn", "4d", 0, 0.5, 0.25], ["Mn", "2b", 0, 0, 0.5], ["Se", "8i", 0.2436, 0.2436, 0.1247]], "relaxed_in": "r²SCAN", "starting_structure": "a calculated one from the Alexandria database"}, "ground_state": {"method": "r²SCAN", "program": "dft", "energy_above_hull_meV_per_atom": 39, "magnetic_order": "ferromagnetic"}, "notes_on_the_results": {"notes": ["The plasma frequency is 2.58 eV in the ab plane and 1.90 along c, with a root mean square of 2.37.", "The resistivity times λ is 30.8 × 10⁻¹⁶ Ω m² in the ab plane and 53.3 along c, with a harmonic mean of 35.8.", "The mean plasma frequency is 2.37 eV for the majority spin and 0.00 eV for the minority spin, which add in squares. In these sums the two spins have 0.35 and 0.00 states per eV and atom. With one relaxation time, the current's spin polarisation is 100%, in favour of the majority spin.", "The remaining notes are on the crystal's structure and ground state.", "The Mn ions lie on a symmetry axis and, by a rough count from the net moment, may have their d level partly filled. Uniform strains that split it led to no clearly lower state, but no run started from a Jahn–Teller distortion that alternates from ion to ion. So r²SCAN could have missed a gap that needs such a distortion, or an order of the orbitals or charges."]}, "run_times": {"this_property": ["r²SCAN single point with band energies, 5 runs (8 atoms, 600 k-points, spin-polarised): from 26 s (bands at 46 k-points) to 62 s (bands at 278 k-points) on 16 vCPUs (AMD EPYC), summing to 3.7 min.", "BoltzTraP2, band interpolation and Boltzmann transport, 3 runs (8 atoms, 6 bands): from 4 s (114 irreducible k-points) to 5 s (46 irreducible k-points) on 4 vCPUs (AMD EPYC), summing to 13 s.", "Together these used 60 vCPU-minutes."]}}